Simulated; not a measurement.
{"formula": "Cd2ZnSe3", "space_group": "Imm2", "property": "spin–orbit splittings at the band edges", "method": {"name": "r²SCAN with spin–orbit coupling", "program": "dft", "known_error": "In our tests on 11 semiconductors with no atom heavier than tellurium, r²SCAN's split-off energies were typically 5% under the measured ones (in Carrier and Wei, arXiv:cond-mat/0403409), while its gaps are usually too narrow, and its spin splittings have had only one test against measurement (Sakano et al., arXiv:1205.3005)."}, "notes": ["The bands, and so the gap, were made self-consistent with spin–orbit coupling, with no atom moved.", "The remaining notes are on the crystal's structure and ground state.", "The gap in r²SCAN+rVV10 is typically 20 to 30% too narrow, by our tests."], "structure": {"cell": {"a": 4.181, "b": 12.612, "c": 5.973}, "sites": [["Cd", "4d", 0, 0.3367, 0], ["Zn", "2a", 0, 0, 0.0014], ["Se", "2b", 0, 0.5, 0.7235], ["Se", "4d", 0, 0.1586, 0.7676]], "relaxed_in": "r²SCAN+rVV10", "starting_structure": "a calculated one from the Alexandria database"}, "values": {"r²SCAN_gap_without_the_coupling_eV": 1.23, "r²SCAN_gap_with_the_coupling_eV": 1.13, "valence_top_at": "Γ", "conduction_bottom_at": "Γ", "valence_split_off_energy_eV": 0.36, "valence_spin_splitting_meV": 0, "valence_spin_splitting_coefficient_α_eV_Å": "under 0.05", "conduction_spin_splitting_meV": 0, "conduction_spin_splitting_coefficient_α_eV_Å": "under 0.05"}, "measured": ["Measured on ZnCd2Se3 (alloy, P63mc): band gap 1.99 eV (295 K, photoluminescence)."], "ground_state": {"method": "r²SCAN+rVV10", "program": "dft", "energy_above_hull_meV_per_atom": 8, "magnetic_order": "none"}, "notes_on_the_results": {"notes": ["Without the coupling, the valence edge at Γ has three levels within 79 meV. With it, the second pair of levels there lies 48 meV lower than the first, and the third 386 meV lower. That fits one threefold level which the crystal field has split, with a split-off energy of 358 meV, though the levels' orbitals weren't examined.", "Without the coupling, the conduction edge isn't a threefold level that lies clear of the other bands, so it gets no split-off energy.", "Spins at the valence edge: the band's two branches lie within 1 meV of each other. Near Γ they have no splitting that is linear in k, or one with a coefficient under 0.05 eV Å.", "Spins at the conduction edge: the band's two branches lie within 1 meV of each other. Near Γ they have no splitting that is linear in k, or one with a coefficient under 0.05 eV Å."]}, "run_times": {"this_property": ["r²SCAN single point, 2 runs (6 atoms): 6 s (64 k-points) and 17 s (243 k-points) on 4 vCPUs.", "r²SCAN single point with band energies, 2 runs (6 atoms, 64 k-points): 5 s (bands at 4 k-points) and 15 s (bands at 78 k-points) on 4 vCPUs (AMD EPYC).", "r²SCAN+SOC single point with band energies (6 atoms, 64 k-points, with a search for the band edges): 1.7 min on 16 vCPUs (Intel Xeon).", "Together these used 30 vCPU-minutes."]}}